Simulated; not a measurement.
{"formula": "SrLa2WO7", "space_group": "P2_1/c", "property": "band gap under pressure", "method": {"name": "r²SCAN, from cells of slightly less and more volume with the shape and atoms relaxed, at 0 K", "program": "dft", "known_error": "In our tests of r²SCAN on nine mostly stiff crystals without moments, the gap's dE/d ln V was on average 1.0 eV from the measured one and its dE/dP 7 meV per GPa, though a soft crystal's error per GPa can be many times that."}, "notes": ["The slopes leave out spin–orbit coupling, which can change them.", "The remaining notes are on the crystal's structure and ground state.", "In a wide-gap oxide of Ti, V, Nb, Ta, Mo or W, the gap in r²SCAN is typically 0 to 15% below the measured edge of absorption, by our tests."], "values": {"gap_slope_with_pressure_meV_per_GPa": -18.6, "gap_slope_with_log_volume_eV": 1.95, "least_direct_gap_slope_with_log_volume_eV": 1.63, "hydrostatic_bulk_modulus_GPa": 105}, "structure": {"cell": {"a": 8.849, "b": 5.786, "c": 12.675, "beta": 105.13}, "sites": [["Sr", "4e", 0.011, 0.0142, 0.365], ["La", "4e", 0.2991, 0.515, 0.4173], ["La", "4e", 0.4297, 0.014, 0.6306], ["W", "4e", 0.212, 0.0382, 0.1646], ["O", "4e", 0.0009, 0.5538, 0.3353], ["O", "4e", 0.1809, 0.2441, 0.0359], ["O", "4e", 0.1941, 0.7266, 0.5748], ["O", "4e", 0.2412, 0.1584, 0.7412], ["O", "4e", 0.259, 0.6139, 0.8022], ["O", "4e", 0.4359, 0.0533, 0.178], ["O", "4e", 0.4951, 0.2411, 0.4896]], "relaxed_in": "r²SCAN", "starting_structure": "a calculated one from the Materials Project"}, "ground_state": {"method": "r²SCAN", "program": "dft", "energy_above_hull_meV_per_atom": 0, "band_gap_eV": 3.48, "band_gap_with_spin_orbit_eV": 3.43, "magnetic_order": "none"}, "notes_on_the_results": {"notes": ["With 2% less and more volume (steps of 0.02 in ln V), and the shape and atoms relaxed, the pressure changes by +2.22 and −1.96 GPa, which is a bulk modulus of 105 GPa. Each 1% of volume changes a by 0.33%, b by 0.39% and c by 0.25%, and the angles too.", "The r²SCAN gap changes by −38 meV when squeezed and by +40 meV when stretched, so dE/d ln V is 1.95 eV and dE/dP is −18.6 meV per GPa.", "The least direct gap changes by −36 meV when squeezed and by +29 meV when stretched, so its dE/d ln V is 1.63 eV and its dE/dP is −15.6 meV per GPa."]}, "run_times": {"this_property": ["r²SCAN relaxation in a fixed cell, 7 runs (44 atoms, 72 k-points): from 40 s (3 steps) to 69 s (5 steps) on 16 vCPUs (AMD EPYC), summing to 6.7 min.", "r²SCAN single point with band energies, 3 runs (44 atoms, 18 k-points): from 29 s (bands at 35 k-points) to 33 s (bands at 36 k-points) on 16 vCPUs (AMD EPYC), summing to 94 s.", "Together these used 2.2 vCPU-hours."]}}